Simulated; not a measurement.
{"formula": "K2GeSe3", "space_group": "P-1", "property": "point defect", "of": {"defect": "Co on Ge's site"}, "method": {"name": "r²SCAN+rVV10 supercell at one k-point, searched from several starting structures in PBEsol, corrected for its size, and set against HSE06's band edges", "program": "VASP 6.6.1, with our DFT code for the band edges and the permittivity, and pydefect 0.10.1 for the correction", "known_error": "Twenty-nine levels of Ti to Cu, nearly all in tetrahedral semiconductors, were 0.2 eV from measured ones on average, but both in gaps of over 3.5 eV were 0.8 too high; formation energies were 0.5 eV off for Schottky and Frenkel pairs, nearly all in halides, and a like calculation of neutral oxygen vacancies was 0.8 eV off."}, "notes": ["Charges from +3 to −3 were calculated, in a supercell of 48 atoms whose images lie 11.6 Å apart. There, at one mean-value k-point, away from Γ, VASP relaxed 41 defect structures with PBEsol, and then, with r²SCAN+rVV10, the best at each charge that the defect held. A relaxation stops, often at its first step in the second functional, once it is predicted to gain under 4 meV more in the first or 8 meV in the second, and that gain is counted. One that runs out of steps may have up to 50 meV left. The size correction (after Kumagai and Oba) uses a static permittivity of 6.7 to 8.1 by axis.", "Only the nearest neighbours are listed, so longer bonds may be left out.", "The remaining notes are on the crystal's structure and ground state.", "The gap in r²SCAN+rVV10 is typically 20 to 30% too narrow, by our tests."], "caution": "Some of these results are doubtful; see the notes after them.", "values": {"stable_charges": null, "transition_levels": null, "formation_energy_with_fermi_level_at_valence_band_top_eV": null, "formation_energy_with_fermi_level_in_mid_gap_eV": null}, "structure": {"cell": {"a": 6.811, "b": 7.371, "c": 8.497, "alpha": 74.47, "beta": 72.64, "gamma": 66.77}, "sites": [["K", "2i", 0.1004, 0.2023, 0.1176], ["K", "2i", 0.3563, 0.5368, 0.3146], ["Ge", "2i", 0.3594, 0.0596, 0.6872], ["Se", "2i", 0.1564, 0.3874, 0.716], ["Se", "2i", 0.2761, 0.9552, 0.4705], ["Se", "2i", 0.3708, 0.8132, 0.921]], "relaxed_in": "r²SCAN+rVV10", "starting_structure": "a calculated one from the Materials Project"}, "ground_state": {"method": "r²SCAN+rVV10", "program": "our DFT code", "energy_above_hull_meV_per_atom": 0, "magnetic_order": "none"}, "notes_on_the_results": {"notes": ["The band edges are HSE06's, by our DFT code, 2.7 eV apart. Aligned by the mean electrostatic potential, HSE06's valence-band top lies 0.32 eV below r²SCAN+rVV10's, and its conduction-band bottom 0.32 eV above r²SCAN+rVV10's, whose gap is 2.03 eV with the supercell's settings. Unless it is said below, a deep level stays put while those edges move, so its depth changes by that edge's shift.", "The defect's levels aren't settled, since at a charge of +3 the whole cell rearranged. Started from the same rearrangement, the perfect supercell gains nothing that matters in PBEsol, so the rearrangement is the defect's own, and reaches too far for this cell.", "The study goes on without counting those runs of the defect, so none of the numbers below is settled. As the Fermi level rises through the gap, the defect's charge goes from +2 to +1, then 0, then −1, then −2. (+2/+1) lies 0.24 eV above the valence-band top and 2.42 eV below the conduction-band bottom. (+1/0) lies 0.42 eV above the valence-band top and 2.25 eV below the conduction-band bottom. (0/−1) lies 1.10 eV above the valence-band top and 1.57 eV below the conduction-band bottom. (−1/−2) lies 2.44 eV above the valence-band top and 0.22 eV below the conduction-band bottom.", "At a charge of −1, with four unpaired electrons and 75% of the atoms' spin on one Co, it has 4 Se at 2.28 to 2.47 Å, where Ge had 4 Se at 2.30 to 2.46 Å. At a charge of −2, with three unpaired electrons and 88% of the atoms' spin on one Co, it has 4 Se at 2.36 to 2.48 Å, where Ge had 4 Se at 2.30 to 2.46 Å. At a charge of 0, with three unpaired electrons and 76% of the atoms' spin on one Co, it has 4 Se at 2.24 to 2.35 Å, where Ge had 4 Se at 2.30 to 2.46 Å. At a charge of +1, with two unpaired electrons and 76% of the atoms' spin on one Co, it has 4 Se at 2.18 to 2.29 Å, where Ge had 4 Se at 2.30 to 2.46 Å. At a charge of +2, with one unpaired electron and 80% of the atoms' spin on one Co, it has 4 Se at 2.18 to 2.27 Å, where Ge had 4 Se at 2.30 to 2.46 Å, and lies 0.5 Å off the site, and one Se atom has moved 1.4 Å off its site, and two Se have formed a bond of 2.45 Å.", "Formation energy, not settled: 0.94 eV with the Fermi level in mid-gap (0.51 eV at the valence-band top and −0.62 eV at the conduction-band bottom), under the conditions of growth that favour the defect most, with chemical potentials, counted from the elements at 0 K, of −0.26 eV for Co and −0.57 eV for Ge, in equilibrium with solid K₄GeSe₄ from the Materials Project and solid CoSe₂ from the Materials Project. Where the energy is below zero, the defect would form until it had moved the Fermi level.", "At a charge of 0 the defect can capture an electron from the conduction-band bottom, which frees 1.57 eV. Its luminescence isn't settled, since its levels aren't, so these numbers are only for information. The atoms then move, by 3.3 amu^½ Å in mass-weighted distance, and give 0.45 eV to phonons, so the emission peaks at 1.11 eV. Of that relaxation, 0.17 eV is the correction for the cell's size, mostly for the ions' polarisation beyond it. The motion and its forces are only those within the cell. By the forces that set off that motion, the phonons' mean energy is 23 meV, and so the Huang–Rhys factor is 20. That makes the band 0.24 eV wide at half its height in the cold, and 0.37 eV at 300 K. The two states' parabolas cross 0.68 eV up, which is the classical barrier to capture without light. Any error in HSE06's gap passes into these energies.", "At a charge of +3 at least one starting structure didn't settle, or rearranged the whole cell, and is left out. Where Co has a partly filled d or f shell, its levels are less sure, since r²SCAN misplaces such a shell. The spin isn't settled, since with no unpaired electrons the charge of +1 lies only about 0.03 eV higher than with two; and with one unpaired electron the charge of 0 lies only about 0.12 eV higher than with three. That near the valence-band top, and at so high a charge, (+2/+1) may not lie in the gap at all, given the error of the correction for the cell's size. That near the conduction-band bottom, and at so high a charge, (−1/−2) may not lie in the gap at all, given the error of the correction for the cell's size.", "These further numbers aren't settled. Another state at a charge of +3 isn't counted, since the whole cell rearranged. If it is counted, then by r²SCAN+rVV10's own states, at +3, +2, +1, 0, −1, −2 and −3, the uncounted state at a charge of +3 misses being stable by 0.43 eV."]}, "run_times": {"this_property": ["Our DFT code, r²SCAN single point, 2 runs (12 atoms): 11 s (36 k-points) and 33 s (120 k-points) on 4 vCPUs (Intel Xeon 6975P-C).", "Our DFT code, r²SCAN single point with band energies, 2 runs (12 atoms): 13 s (60 k-points, bands at 4 k-points) and 25 s (36 k-points, bands at 106 k-points) on 4 vCPUs.", "Our DFT code, r²SCAN single point with band energies, 2 runs (12 atoms, 36 k-points): 9 s (bands at 45 k-points) and 24 s (bands at 53 k-points) on 16 vCPUs (AMD EPYC).", "Our DFT code, HSE06 single point with band energies (12 atoms, 36 k-points, bands at 3 k-points): 1.9 min on 32 vCPUs (AMD EPYC).", "Our DFT code, r²SCAN DFPT Γ-point phonons, permittivity and Born charges with their ground state (12 atoms, 48 k-points, further k-points of its own for the field's response): 46 s on 16 vCPUs (AMD EPYC).", "pydefect, finite-size charge corrections, 48 runs: 2 to 4 s each on 4 vCPUs (AMD EPYC), summing to 1.8 min.", "Its runs, timed or not, include those on the perfect crystal, and any on an element, but not those behind its hull of competing phases."]}}